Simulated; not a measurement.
{"formula": "SrMg14NiO16", "space_group": "Pmmm", "property": "magnetic ordering temperature, exchange couplings and magnons", "method": {"name": "r²SCAN linear response, with a classical Monte Carlo", "program": "The DFT code and UppASD 6.0.2", "known_error": "On insulators it came within a fifth of the measured ordering temperature for 10 of 16 in our first test, but within a quarter for only 3 of 11 in a second, where it gave 0.5 to 5 times the measured one."}, "notes": ["The spins are turned slightly, with all the electrons free to relax, and the energy is mapped on E = −Σ J e·e over pairs of unit vectors, so a positive J favours parallel spins.", "The response is on a k-mesh of 45 points, with 652 empty bands and a smearing of 0.05 eV.", "The response leaves out the U with which the crystal was relaxed.", "The Curie–Weiss temperature is much rougher than an ordering temperature, and can have the wrong sign where couplings compete.", "A coupling's neighbours are the number of such pairs that an atom of its first site has, on average.", "With the same couplings, quantum spins S would have mean-field and Curie–Weiss temperatures (S + 1)/S times as large as these classical ones.", "For Cr, Mn, Fe and Ni, r²SCAN's couplings are about 1.1 to 1.7 times too strong (judging by Alaei et al., arXiv:2504.15764). Classical spins order too low, which partly hides that in the temperature.", "The remaining notes are on the crystal's structure and ground state.", "In our tests on oxides of divalent Mn or Ni, the gap in r²SCAN with a U was mostly too narrow, by up to 1.8 eV.", "r²SCAN+U can choose the wrong magnetic order, or give one to a crystal that really has none."], "caution": "Some of these results are doubtful; see the notes after them.", "values": {"neel_temperature_K": null, "mean_field_temperature_K": 250, "curie_weiss_temperature_K": -233, "model_keeps_the_order": true, "magnon_bandwidth_meV": 69, "fastest_magnon_speed_km_per_s": 45, "mean_spins_with_what_they_induce_μB": {"Ni": 1.93}, "chief_couplings": [{"pair": "Ni–Ni", "distance_Å": 4.34, "neighbours": 2, "spins": "opposed", "J_meV": -30.7}, {"pair": "Ni–Ni", "distance_Å": 8.55, "neighbours": 2, "spins": "opposed", "J_meV": -0.6}, {"pair": "Ni–Ni", "distance_Å": 8.55, "neighbours": 2, "spins": "opposed", "J_meV": 0.0}, {"pair": "Ni–Ni", "distance_Å": 8.68, "neighbours": 2, "spins": "parallel", "J_meV": 1.3}]}, "structure": {"cell": {"a": 4.338, "b": 8.54, "c": 8.552}, "sites": [["Sr", "1a", 0, 0, 0], ["Mg", "1c", 0, 0, 0.5], ["Mg", "1g", 0, 0.5, 0.5], ["Mg", "2o", 0.5, 0.2604, 0], ["Mg", "2p", 0.5, 0.2517, 0.5], ["Mg", "2s", 0.5, 0, 0.2595], ["Mg", "2t", 0.5, 0.5, 0.2499], ["Mg", "4u", 0, 0.2561, 0.2553], ["Ni", "1e", 0, 0.5, 0], ["O", "1b", 0.5, 0, 0], ["O", "1d", 0.5, 0, 0.5], ["O", "1f", 0.5, 0.5, 0], ["O", "1h", 0.5, 0.5, 0.5], ["O", "2m", 0, 0.2709, 0], ["O", "2n", 0, 0.2547, 0.5], ["O", "2q", 0, 0, 0.2719], ["O", "2r", 0, 0.5, 0.2557], ["O", "4v", 0.5, 0.2505, 0.2497]], "relaxed_in": "r²SCAN+U (U = 2.4 eV on Ni)", "starting_structure": "a calculated one from the Materials Project"}, "ground_state": {"method": "r²SCAN+U", "program": "dft", "energy_above_hull_meV_per_atom": 98, "magnetic_order": "antiferromagnetic"}, "notes_on_the_results": {"notes": ["In this calculation it is an insulator.", "All of one atom's couplings add up to: Ni +64.6 meV. In such a sum each counts as positive where it favours this order. The model fades them out between 7 and 14 Å, and each sum is of the faded ones, though the chief couplings are given whole. In the model, parallel spins lie 62 meV per spin above this order, with the structure held.", "This order isn't quite stable in the model, but cooling it in UppASD finds nothing that is lower by a thousandth of its energy.", "In a classical Monte Carlo (UppASD) it orders at 32 K, against 250 K in mean field. Its couplings of over a twentieth of the strongest join the spins only into chains. The Monte Carlo's figure then rests on what little holds the order together, and on the shape of the sample that was simulated, so it isn't given as a value. Whether and where the real crystal orders would also depend on quantum fluctuations and on the anisotropy, which is left out.", "The magnons are from linear spin-wave theory without anisotropy. The long waves' speed in the slowest direction couldn't be settled."]}, "run_times": {"this_property": ["r²SCAN single point (64 atoms, 3×3×3 k-mesh, spin-polarised, light settings): 11 s on 16 vCPUs (AMD EPYC).", "r²SCAN single point with exchange couplings (64 atoms, 45 k-points, spin-polarised): 7.8 min on 32 vCPUs (AMD EPYC).", "UppASD, classical Heisenberg Monte Carlo temperature scan with the model's ground state and spin waves (2 spins and 38 couplings per cell, supercells of some thousands of spins): 22 s on 16 vCPUs (AMD EPYC).", "Together these used 4.3 vCPU-hours."]}}